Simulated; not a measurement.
{"formula": "CrFePt2", "space_group": "I-4m2", "property": "electric field gradients and quadrupole couplings", "method": {"name": "r²SCAN", "program": "dft", "known_error": "These runs use the DFT code's usual PAW data, as the ground state did."}, "notes": ["The gradients are for atoms at rest. Vzz is the tensor's principal value of largest size. A coupling is the size of eQVzz/h, for the isotope's tabulated quadrupole moment Q (Stone, IAEA, INDC(NDS)-0833, 2021). A site's number counts its element's sites in the structure's order.", "Spin–orbit coupling is left out, which can move the gradients at and beside Pt. In our tests it moved some heavy elements' by next to nothing, and Bi's in Bi₂Se₃ by over half.", "The gradients are those of the magnetic state, whose order, uneven filling of the orbitals or slight distortion can give a site a gradient or an asymmetry that the structure's symmetry forbids. Where it makes a site's atoms differ, the largest is given. An NQR line leaves out the hyperfine field of that order, which would split it.", "The remaining notes are on the crystal's structure and ground state.", "r²SCAN puts the magnetic metals Cr, Fe and Co too low in energy beside many of their compounds, so one that has been made can seem unstable, most of all where that element is among its competing phases.", "r²SCAN can give a metal moments that are too large, or that the real one lacks, and can choose the wrong order."], "caution": "Some of these results are doubtful; see the notes after them.", "structure": {"cell": {"a": 3.799, "c": 7.894}, "sites": [["Cr", "2a", 0, 0, 0], ["Fe", "2c", 0, 0.5, 0.25], ["Pt", "2b", 0, 0, 0.5], ["Pt", "2d", 0, 0.5, 0.75]], "relaxed_in": "r²SCAN", "starting_structure": "a calculated one from the Alexandria database"}, "values": {"sites": {"Cr": {"Vzz_1e21_V_per_m2": -0.8, "asymmetry": 0.0, "isotope": "53Cr", "quadrupole_coupling_size_MHz": 2.91, "highest_NQR_line_MHz": 1.46}, "Fe": {"Vzz_1e21_V_per_m2": -0.64, "asymmetry": 0.0}, "Pt1": {"Vzz_1e21_V_per_m2": -16.4, "asymmetry": 0.0, "Vzz_axis": "along c"}, "Pt2": {"Vzz_1e21_V_per_m2": -5.89, "asymmetry": 0.0, "Vzz_axis": "along c"}}}, "ground_state": {"method": "r²SCAN", "program": "dft", "energy_above_hull_meV_per_atom": 82, "magnetic_order": "ferrimagnetic"}, "notes_on_the_results": {"notes": ["By Löwdin's projections in the DFT code, Pt1's d orbitals hold 9.04 electrons, and dxy + dx²−y² − (dxz + dyz)/2 − dz² is −0.02, with z along the axis of Vzz; Pt2's d orbitals hold 9.06 electrons, and dxy + dx²−y² − (dxz + dyz)/2 − dz² is +0.02, with z along the axis of Vzz. These counts move charge from anions to cations, so they compare only between sites with like neighbours, and to about 0.03 electron. A positive imbalance makes Vzz more positive, but uneven p orbitals, which aren't counted, often outweigh it.", "The gradient at Pt1 and Pt2 is what is left of large parts that cancel.", "At Cr and Fe, a coarser mesh of k-points may change the gradient by up to a quarter, or by 0.04 × 10²¹ V/m² where it is small.", "We haven't compared a gradient at Pt1 and Pt2 with measurement, so the known error doesn't cover it."]}, "run_times": {"this_property": ["r²SCAN single point with electric field gradients (4 atoms, 18,000 k-points, spin-polarised): 68 s on 16 vCPUs (Intel Xeon).", "r²SCAN single point with electric field gradients on a coarser k-mesh as a check (4 atoms, 6,912 k-points, spin-polarised): 3.3 min on 4 vCPUs (Intel Xeon).", "r²SCAN single point (4 atoms, 3,888 k-points, spin-polarised): 2.3 min on 4 vCPUs (AMD EPYC).", "Together these used 41 vCPU-minutes."]}}